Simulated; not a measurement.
{"formula": "Mn2PdAu5", "space_group": "Pbam", "property": "magnetic ground state among collinear orders", "method": {"name": "r²SCAN", "program": "dft", "known_error": "On metals of V to Ni other than oxides and halides in our tests, it told rightly whether a magnet has a net moment or is an antiferromagnet in 82 of 96, made strong magnets' net moments 14% too large on average, and gave moments to 13 of 22 that have no magnetic order. Its competing phases and elements may have used any of our builds. Put on one zero, their energies agreed within 0.13 meV per atom in nine of ten, but about one magnetic run in fifty ended in another state."}, "notes": ["The moments are spins alone, and a site's is that within a sphere whose radius is about 0.4 of its atom's shortest bond.", "A label such as Au2 counts that element's sites, in the structure's order.", "The values with spin–orbit coupling rest on a further run, with no atom moved and the spins started along c. All the others leave it out.", "Plain r²SCAN's moments in the antiferromagnetic metals that we tested were about right where the measured ones are large, but 1 to 2 μB too high where those are about 2 μB or less. Plain r²SCAN also gives moments, small or large, to many metals that have no magnetic order."], "caution": "Some of these results are doubtful; see the notes after them.", "structure": {"cell": {"a": 5.734, "b": 11.406, "c": 4.069}, "sites": [["Mn", "4g", 0.2447, 0.1217, 0], ["Pd", "2b", 0, 0, 0.5], ["Au", "2d", 0, 0.5, 0.5], ["Au", "4g", 0.245, 0.8765, 0], ["Au", "4h", 0.002, 0.2492, 0.5]], "relaxed_in": "r²SCAN", "starting_structure": "a calculated one from the Alexandria database"}, "values": {"magnetic_order": "antiferromagnetic", "kind_of_order_is_decided_in_this_method": true, "net_moment_μB_per_formula_unit": 0.0, "site_moments_μB": {"Mn": [4.36, -4.36], "Pd": [0.17, -0.17, 0.12, -0.12], "Au2": [0.04, -0.04, 0.0], "Au3": [0.05, -0.05, 0.0]}, "with_spin_orbit": {"sizes_of_spin_moments_μB": {"Mn": 4.35, "Pd": 0.14}}, "without_it_on_the_same_k_points": {"sizes_of_spin_moments_μB": {"Mn": 4.36, "Pd": 0.15}}, "list_of_orders": [{"order": "the ground state's order (spins opposed in none of the Mn–Mn pairs at 3.94 Å, 1/3 at 4.06 Å and half at 4.11 Å)", "energy_meV_per_magnetic_atom": -55}, {"order": "spins opposed in half of the Mn–Mn pairs at 3.94 Å, 1/6 at 4.06 Å and half at 4.11 Å", "energy_meV_per_magnetic_atom": -54}, {"order": "spins opposed in none of the Mn–Mn pairs at 3.94 Å, none at 4.06 Å and all at 4.11 Å", "energy_meV_per_magnetic_atom": -52}, {"order": "spins opposed in none of the Mn–Mn pairs at 3.94 Å, 2/3 at 4.06 Å and none at 4.11 Å", "energy_meV_per_magnetic_atom": -45}, {"order": "spins opposed in all of the Mn–Mn pairs at 3.94 Å, none at 4.06 Å and half at 4.11 Å", "energy_meV_per_magnetic_atom": -44}, {"order": "parallel spins", "energy_meV_per_magnetic_atom": 0}]}, "ground_state": {"method": "r²SCAN", "program": "dft", "energy_above_hull_meV_per_atom": 25}, "notes_on_the_results": {"notes": ["By their coarse meshes of k-points, the list's energies can be several meV off.", "Spins are parallel out to 3.95 Å, and opposed in all of the Mn–Mn pairs at 4.04 Å and in none at 4.07 Å.", "This is the lowest state found from 14 collinear starts. The list's distances and energies, per Mn, are from rougher runs with fewer k-points, on the structure relaxed from parallel spins. With the two compared states relaxed and with the full k-points, this state lies 50 meV per Mn below parallel spins. The list leaves out further states, from −39 up.", "By our own fit to the orders' energies, the couplings compete. So a non-collinear order, which this search leaves out, may be lower."]}}